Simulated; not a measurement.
{"formula": "Ba2P2TeO9", "space_group": "P-1", "property": "point defect", "of": {"defect": "interstitial Te"}, "method": {"name": "r²SCAN supercell at one k-point, searched from several starting structures in PBEsol, corrected for its size, and set against HSE06's band edges", "program": "VASP 6.6.1, with our DFT code for the band edges and the permittivity, and pydefect 0.10.1 for the correction"}, "notes": ["Charges from +4 to −2 were calculated, in a supercell of 84 atoms whose images lie 10.3 Å apart. There, at one mean-value k-point, away from Γ, VASP relaxed 23 defect structures with PBEsol, and then, with r²SCAN, the best at each charge that the defect held. A relaxation stops, often at its first step in the second functional, once it is predicted to gain under 4 meV more in the first or 8 meV in the second, and that gain is counted. One that runs out of steps may have up to 50 meV left. The size correction (after Kumagai and Oba) uses a static permittivity of 8.0 to 15.3 by axis.", "The band edges are HSE06's, by our DFT code, 5.2 eV apart. Aligned by the mean electrostatic potential, HSE06's valence-band top lies 0.75 eV below r²SCAN's, and its conduction-band bottom 0.31 eV above r²SCAN's, whose gap is 4.10 eV with the supercell's settings. These values leave out spin–orbit coupling, which narrows the ground state's gap by 0.03 eV. Unless it is said below, a deep level stays put while those edges move, so its depth changes by that edge's shift.", "Each charge's spin was chosen at a k-point that splits degenerate levels, and in PBEsol unless another came close there, so a higher one may be the true one. Only its likeliest places were calculated, so a lower one may have been missed. Only the nearest neighbours are listed, so longer bonds may be left out.", "The remaining notes are on the crystal's structure and ground state.", "The gap in r²SCAN is typically 20 to 30% too narrow, by our tests."], "caution": "Some of these results are doubtful; see the notes after them.", "structure": {"cell": {"a": 6.955, "b": 7.407, "c": 8.934, "alpha": 76.84, "beta": 80.1, "gamma": 75.66}, "sites": [["Ba", "2i", 0.1027, 0.3834, 0.2434], ["Ba", "2i", 0.3673, 0.8052, 0.4173], ["P", "2i", 0.1381, 0.1213, 0.6463], ["P", "2i", 0.3775, 0.5193, 0.8172], ["Te", "2i", 0.3525, 0.8883, 0.9555], ["O", "2i", 0.0366, 0.7083, 0.3494], ["O", "2i", 0.0687, 0.9352, 0.6745], ["O", "2i", 0.199, 0.5261, 0.94], ["O", "2i", 0.2767, 0.1104, 0.7763], ["O", "2i", 0.2799, 0.149, 0.4942], ["O", "2i", 0.3302, 0.5211, 0.6568], ["O", "2i", 0.3792, 0.0726, 0.0998], ["O", "2i", 0.4476, 0.6544, 0.1439], ["O", "2i", 0.4688, 0.6999, 0.8051]], "relaxed_in": "r²SCAN", "starting_structure": "a calculated one from the Materials Project"}, "values": {"stable_charges": null, "transition_levels": null, "formation_energy_with_fermi_level_at_valence_band_top_eV": null, "formation_energy_with_fermi_level_in_mid_gap_eV": null}, "ground_state": {"method": "r²SCAN", "program": "our DFT code", "energy_above_hull_meV_per_atom": 0, "magnetic_order": "none"}, "notes_on_the_results": {"notes": ["The defect's levels aren't settled, since at a charge of +4 a run didn't finish or didn't settle.", "The study goes on without counting those runs of the defect, so none of the numbers below is settled. As the Fermi level rises through the gap, the defect's charge goes from +4 to +3, then +2, then +1, then 0, then −2. (+4/+3) lies 0.87 eV above the valence-band top and 4.29 eV below the conduction-band bottom. (+3/+2) lies 1.70 eV above the valence-band top and 3.47 eV below the conduction-band bottom. (+2/+1) lies 1.74 eV above the valence-band top and 3.42 eV below the conduction-band bottom. (+1/0) lies 2.56 eV above the valence-band top and 2.60 eV below the conduction-band bottom. (0/−2) lies 3.05 eV above the valence-band top and 2.11 eV below the conduction-band bottom. It takes more than one electron at once (negative U), and there the charge −1 lies 0.12 eV higher.", "At a charge of +4, it has 6 O at 2.02 to 2.42 Å, and one O atom has moved 0.9 Å towards it. At a charge of +3, with one unpaired electron and 52% of the atoms' spin on one Te, it has 4 O at 2.11 to 2.19 Å, and one Ba atom has moved 1.0 Å away from it. At a charge of +2, it has 3 O at 2.13 to 2.39 Å. At a charge of +1, with one unpaired electron and 53% of the atoms' spin on one Te, it has 2 O at 2.15 to 2.31 Å. At a charge of 0, it has 1 O at 2.12 Å.", "Formation energy, not settled: 3.48 eV with the Fermi level in mid-gap (−3.39 eV at the valence-band top and −0.74 eV at the conduction-band bottom), under the conditions of growth that favour the defect most, with a chemical potential, counted from the element at 0 K, of 0.00 eV for Te, in equilibrium with elemental Te. Under the conditions that favour it least, it costs 1.10 eV more. Where the energy is below zero, the defect would form until it had moved the Fermi level.", "At a charge of +1 the defect can capture an electron from the conduction-band bottom, which frees 2.60 eV. Its luminescence isn't settled, since its levels aren't, so these numbers are only for information. The atoms then move, by 5.4 amu^½ Å in mass-weighted distance, and give 1.02 eV to phonons, so the emission peaks at 1.58 eV. Of that relaxation, 0.41 eV is the correction for the cell's size, mostly for the ions' polarisation beyond it. The motion and its forces are only those within the cell. By the forces that set off that motion, the phonons' mean energy is 58 meV, and so the Huang–Rhys factor is 18. That makes the band 0.57 eV wide at half its height in the cold, and 0.64 eV at 300 K. The two states' parabolas cross 0.61 eV up, which is the classical barrier to capture without light. Any error in HSE06's gap passes into these energies.", "At a charge of +4 at least one starting structure didn't settle, or rearranged the whole cell, and is left out. The search stops at a charge of +4, though the defect has more electrons to lose. So a level may be missing, and the formation energy too high where the Fermi level is low."], "on_the_method": {"known_error": "This sort of defect wasn't checked systematically, but donors' levels deeper than 0.1 eV were 0.4 eV from measured ones on average, and anion vacancies' 0.6 eV; formation energies were 0.5 eV off for Schottky and Frenkel pairs, nearly all in halides, and a like calculation of neutral oxygen vacancies was 0.8 eV off."}}, "run_times": {"this_property": ["Our DFT code, r²SCAN single point (28 atoms, 24 k-points): 24 s on 4 vCPUs (AMD EPYC).", "Our DFT code, HSE06 single point with band energies (28 atoms, 18 k-points, bands at 3 k-points): 4.6 min on 16 vCPUs (AMD EPYC).", "Our DFT code, r²SCAN single point with band energies (28 atoms, 48 k-points, bands at 4 k-points): 13 s on 16 vCPUs (AMD EPYC).", "Our DFT code, r²SCAN DFPT Γ-point phonons, permittivity and Born charges with their ground state (28 atoms, 24 k-points, further k-points of its own for the field's response): 83 s on 16 vCPUs (AMD EPYC).", "pydefect, finite-size charge corrections, 25 runs: 2 to 3 s each on 4 vCPUs (AMD EPYC), summing to 59 s.", "Its runs, timed or not, include those on the perfect crystal, and any on an element, but not those behind its hull of competing phases."]}}